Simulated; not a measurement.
{"fragment": "CC(CF3)O", "formula": "C3OF3", "face": "Ir(211)", "about": "Part of a network of reactions for the thermal atomic layer deposition of Ir on itself. The slab was cut from the crystal at rev-vdW-DF2's lattice (a = 3.859 Å), and is 8.5 Å thick, with its lowest 50% of atoms held. It has (111) terraces three atoms wide, between (100) steps. In rev-vdW-DF2's tests of this slab with Cl, CO and an adatom, a finer k-mesh than the energies' moved an energy of adsorption by up to 0.008 eV (0.4%), a wider cell (where the site was the same) by 0.009 eV (0.5%), and more held layers by 0.02 eV (1.2%), where the percentages are of those energies' mean size.", "method": "Plane-wave PAW DFT. rev-vdW-DF2 made the structures and vibrations, from starts that learned potentials proposed, and r²SCAN+rVV10, optB88-vdW and RPBE are single points on those structures. optB88-vdW is close kin to rev-vdW-DF2, so their agreement shows little, and RPBE has no dispersion, so it binds large fragments too weakly. A star marks what is adsorbed. Each fragment is alone in its cell on a clean face, where a film that grows is crowded and rough. Energies are electronic, with no zero-point energy unless they say so. The slab is Ir72, with its lowest 36 atoms held, in a cell of 1.09 nm² by 25 Å, with a dipole correction. Its k-mesh is 2×2 shifted for structures and 3×3 shifted for energies, which are extrapolated from a Gaussian smearing of 0.2 eV. Each energy had a search for lower electronic states. rev-vdW-DF2's also tested for a magnet, and the other methods have spin only where it found one. Free molecules and solids were relaxed in rev-vdW-DF2 too, in cells and meshes of their own, and each method has one cutoff for them and the slab. Atoms count as bonded within 1.22 times the sum of their covalent radii plus 0.1 Å, and hollows of different stacking aren't told apart. Wavenumbers are with the slab held still, so by the reduced mass the stretch of a bond to one of its atoms is too low, by up to about half where that atom is much the lighter.", "search": "The learned potential PET-MAD relaxed 112 starts, which were made by docking it at random sites. It then tried 96 changes to the lowest. Another learned potential relaxed 144 more starts. DFT relaxed 5 of the proposed structures.", "known_errors": ["Against 9 binding energies of H, O and small molecules on Ru, Rh and Ir, derived from measurements, the mean absolute error was 0.33 eV (29% of the mean size) in rev-vdW-DF2, 0.49 (43%) in r²SCAN+rVV10, 0.33 (29%) in optB88-vdW and 0.29 (25%) in RPBE. In rev-vdW-DF2, all of them were too strong. RPBE's error is mostly that of NH₃ and two alkanes, which it binds too weakly or not at all. In rev-vdW-DF2, 7 differences between them of over 0.2 eV (0.61 on average) were 25% off, and 100% had the right sign. So rev-vdW-DF2 missed our pass mark (0.2 eV and 25%, with differences under 50% off and 85% right in sign). Trends between faces are barely tested. No measured case had a halogen, a precursor or a large ligand, or was on Mo or a compound.", "A random 75 early fragments were searched again, about three times as hard and from another seed. In rev-vdW-DF2 that found a state over 0.1 eV lower (3% of a mean formation energy) in 6 of them, by at most 0.8 eV. The larger ones among them had had about 50 to 65 starts on PET-MAD, where later ones have 112."], "first_starts_that_became_something_else_on_PET-MAD": {"CC(CF)O* + 2 F*": 1, "cyclo[C(CF3)CO]*": 1}, "formation_energy_eV": {"reaction": "3 CH4(g) + H2O(g) + 3 HF(g) → CC(CF3)O* + 8.5 H2(g)", "rev-vdW-DF2": 4.63, "r²SCAN+rVV10": 4.8, "optB88-vdW": 4.6, "RPBE": 6.48, "range": "1.88 eV, 37% of their mean size (0.20 eV without RPBE)", "signs": "agree"}, "in_rev-vdW-DF2": {"bonded": "C to 3 Ir; C to 1 Ir; O to 1 Ir", "bonds_to_the_slab_Å": {"C1–Ir(s)": [2.03, 2.04, 2.04], "C2–Ir(s)": [2.26], "O3–Ir(s)": [2.0]}, "own_bonds_Å": {"C1–C2": 1.49, "C2–O3": 1.37, "C2–C4": 1.53, "C4–F5": 1.35, "C4–F6": 1.35, "C4–F7": 1.35}, "bader_charge_e": -0.86, "bader_charges_e": {"C1": -0.36, "C2": 0.52, "O3": -0.91, "C4": 1.77, "F5": -0.62, "F6": -0.64, "F7": -0.61}, "work_function_eV": {"clean": 5.53, "with_it": 5.91}, "d_band_centre_of_the_bonded_atoms_when_clean_eV": -2.1, "largest_move_of_a_slab_atom_Å": 0.14, "wavenumbers_cm-1": "46 61 68 146 188 228 258 382 440 491 512 518 600 641 682 805 1029 1078 1086 1117 1211", "poses_and_their_eV_above_it_on_the_structures_mesh": [["C to 3 Ir; C to 1 Ir; O to 1 Ir", 0.0], ["C to 4 Ir; O to 1 Ir", 0.02], ["C to 3 Ir; O to 1 Ir", 0.08]], "structure_Å": "C1 0.00 0.00 0.12; C2 -0.79 -0.59 1.24; O3 -0.36 -1.82 1.67; C4 -1.13 0.31 2.43; F5 -2.08 -0.26 3.21; F6 -1.58 1.53 2.04; F7 -0.04 0.51 3.20; Ir(s) -1.22 0.63 -1.38; Ir(s) 0.93 -1.17 -1.26; Ir(s) 1.26 1.44 -0.58; Ir(s) -2.61 -1.17 0.04; Ir(s) -0.54 -3.01 0.07"}, "run_times": ["a search for a fragment's poses with the learned potential PET-MAD (79 atoms): 918 s on 16 vCPUs (AMD EPYC).", "relaxations with a learned potential, and not DFT (79 atoms): 24 s on one shared H100.", "rev-vdW-DF2 relaxation of a slab, 6 runs (72 to 79 atoms): 37 to 210 s each on 16 vCPUs (AMD EPYC, Intel Xeon).", "rev-vdW-DF2 single point on a slab, with a search for lower electronic states, 4 runs (72 to 79 atoms): 23 to 641 s each on 16 vCPUs (AMD EPYC, Intel Xeon).", "r²SCAN+rVV10 single point on a slab, with a search for lower electronic states, 2 runs (72 to 79 atoms): 120 to 332 s each on 16 vCPUs (AMD EPYC, Intel Xeon).", "optB88-vdW single point on a slab, with a search for lower electronic states, 2 runs (72 to 79 atoms): 48 to 55 s each on 16 vCPUs (AMD EPYC).", "RPBE single point on a slab, with a search for lower electronic states, 2 runs (72 to 79 atoms): 35 to 37 s each on 16 vCPUs (AMD EPYC).", "rev-vdW-DF2 force constants of an adsorbate by finite differences in the DFT code, 2 runs (79 atoms): 309 to 1,185 s each on 16 vCPUs (AMD EPYC, Intel Xeon)."]}